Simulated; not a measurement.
{"formula": "Mg3Zn2As4", "space_group": "C2/m", "property": "optical response and colour of a metal", "method": {"name": "r²SCAN", "program": "dft", "known_error": "In our tests on 21 metals, its reflectance near 633 nm missed the measured one by 4 percentage points in the median, but by 19 to 28 in copper, TiN and AuAl₂, and in an earlier test by 38 in VN."}, "notes": ["The spectrum is that of independent particles, without local fields or spin–orbit coupling. The free electrons' damping isn't calculated, but taken as 0.1 eV. The transitions between bands are smeared by 0.1 eV, and their lifetimes, which would smooth peaks and dips, are left out.", "A reflectance is a flat surface's at normal incidence, and the colour is that of its mirror reflection in daylight. They and ε are means over polarisations. The film is free-standing and has that mean ε, and the sunlight is AM1.5G. The sphere is far smaller than the wavelength, and a value for a range is a mean over photon energy.", "The lowest plasmon is taken as the first energy at which ε₁ rises through zero with an ε₂ under 2, or under 5 if that zero is sharp. The strongest peak of energy loss can lie far higher. Over 8 eV ε₁ often grazes zero, so the plasmon can be many eV wide, and another zero could have counted. Its energy hasn't been tested against measurement."], "structure": {"cell": {"a": 14.617, "b": 4.031, "c": 6.828, "beta": 116.83}, "sites": [["Mg", "2a", 0, 0, 0], ["Mg", "4i", 0.1569, 0, 0.7909], ["Zn", "4i", 0.3369, 0, 0.6295], ["As", "4i", 0.2128, 0, 0.2185], ["As", "4i", 0.4825, 0, 0.301]], "relaxed_in": "r²SCAN", "starting_structure": "a guess, made by putting other elements into another crystal's structure, and relaxing or resizing it with learned potentials"}, "values": {"unscreened_plasma_energy_of_free_electrons_eV": 2.02, "least_unscreened_plasma_energy_over_polarisations_eV": 1.55, "polarisation_of_plasmon_and_onset": "in the direction in which the crystal conducts best", "lowest_plasmon_eV": 15.81, "interband_onset_eV": null, "reflectance_percent": {"450 nm": 41, "550 nm": 37, "633 nm": 34, "650 nm": 34}, "permittivity_at_633_nm": {"ε1": 14, "ε2": 4.2}, "interband_ε2": {"0.5 eV": 4.9, "0.75 eV": 2.5, "1 eV": 2.6, "1.25 eV": 2.3, "1.5 eV": 2.7, "2 eV": 4.2, "3 eV": 15, "5 eV": 14}, "colour_CIELAB": {"L*": 67, "a*": 0, "b*": -6, "C*": 6}, "sunlight_absorbed_by_an_opaque_piece_percent": 66, "daylight_through_a_10_nm_film_percent": 44, "width_of_hyperbolic_range_eV": 0.04, "absorption_of_a_small_sphere_in_water_um2_per_um3": {"400 to 700 nm": 4.1, "700 to 1350 nm": 1.9}, "mean_interband_ε2_from_800_to_2500_nm": 2.7}, "ground_state": {"method": "r²SCAN", "program": "dft", "energy_above_hull_meV_per_atom": 113, "magnetic_order": "none"}, "notes_on_the_results": {"notes": ["The free electrons' plasma energy is 2.02 eV (2.2 nearly perpendicular to the ab plane, 2.2 along b and 1.6 at 6° from a). The plasmon is given for light polarised in the direction in which the crystal conducts best. That polarisation's ε₁ first rises through zero at 0.65 eV, but with an ε₂ of 5.2 that is too damped to count as a plasmon. The lowest zero that is sharp, or has little loss, is the plasmon at 15.81 eV.", "Up to 8 eV, the mean ε₂ of the transitions between bands has a local peak of 20 at 4.1 eV. For light polarised in the direction in which the crystal conducts best, the ε₂ of the transitions between bands is already over 1 at 0.3 eV, the lowest energy that is looked at, so no onset is given. A clear window, in which it stays under 1 just above the plasmon, is looked for only where the plasmon lies under 5 eV.", "At 633 nm, depending on the polarisation, the reflectance runs from 30 to 37%, a contrast of 6 points by the unrounded values.", "Between 0.5 and 5 eV, a small sphere of it in water absorbs with its most prominent peak at 0.64 eV, where its cross-section for each volume is 9.0 μm² per μm³ and ε is −3.2 + 4.4i for the polarisation that absorbs most. By 5 eV that cross-section has risen further, to 38. The sphere's plasmon needs ε₁ near −3.5 and a small ε₂.", "From 4.26 eV to 4.77 eV, ε₁ is negative for one polarisation and positive for another, and that is the widest of several such stretches. But to count as hyperbolic it has to be larger in size than ε₂ in both, and no such range is 0.05 eV wide. Within that stretch it comes nearest at 4.44 eV, where ε is −3.7 + 20i along c and 2.8 + 15i perpendicular to the bc plane."]}, "run_times": {"this_property": ["r²SCAN single point with independent-particle optics (9 atoms, 384 k-points, 110 bands, k·p interpolation between the k-points): 45 s on 16 vCPUs (Intel Xeon)."]}}